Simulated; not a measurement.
{"formula": "Ti6Fe5Rh", "space_group": "Cmmm", "property": "magnetocrystalline anisotropy and orbital moments", "method": {"name": "r²SCAN with spin–orbit coupling, in the projected form, by second variation, summed by tetrahedra, without the spins' canting", "program": "dft", "known_error": "On 20 ferromagnetic metals in our tests, given their measured structures and orders, it had the measured easy direction for 16 and the anisotropy constant within a factor of two for 10, but another order can reverse its sign. r²SCAN has no unique form for spins that can tilt. On 60 random magnets with small cells, in the DFT code but with smearing, older PAW data and coarser k-meshes, the spin–orbit part in its multicollinear form, which we trust less, differed from the projected form's by a median of 21%, and had the other sign for 6."}, "notes": ["The anisotropy is for 0 K, and includes the dipolar energy. We haven't tested the orbital moments against measurements.", "An element's sites are numbered as they come in the structure.", "The remaining notes are on the crystal's structure and ground state.", "r²SCAN puts the magnetic metals Cr, Fe and Co too low in energy beside many of their compounds, so one that has been made can seem unstable, most of all where that element is among its competing phases.", "r²SCAN can give a metal moments that are too large, or that the real one lacks, and can choose the wrong order."], "caution": "Some of these results are doubtful; see the notes after them.", "values": {"anisotropy_constant_MJ_per_m3": 0.025, "anisotropy_energy_meV_per_magnetic_atom": 0.0051, "easy_axis": "b", "hard_axis": "c", "direction_is_clear_of_the_k_point_error": false, "spin_magnetisation_T": 0.09, "orbital_moments_μB": {"spins along b": {"Ti1": -0.015, "Ti2": -0.015, "Fe1": 0.021, "Fe2": 0.024, "Fe3": 0.024, "Rh": 0.012}, "spins along a": {"Ti1": -0.015, "Ti2": -0.015, "Fe1": 0.022, "Fe2": 0.023, "Fe3": 0.022, "Rh": 0.012}}}, "structure": {"cell": {"a": 4.232, "b": 12.685, "c": 5.982}, "sites": [["Ti", "4k", 0, 0, 0.2417], ["Ti", "8n", 0, 0.3298, 0.2471], ["Fe", "2b", 0.5, 0, 0], ["Fe", "4i", 0, 0.1662, 0], ["Fe", "4j", 0, 0.1665, 0.5], ["Rh", "2c", 0.5, 0, 0.5]], "relaxed_in": "r²SCAN", "starting_structure": "a calculated one from the Alexandria database"}, "ground_state": {"method": "r²SCAN", "program": "dft", "energy_above_hull_meV_per_atom": 10, "magnetic_order": "ferrimagnetic"}, "notes_on_the_results": {"notes": ["Spin–orbit coupling is added to the collinear state by second variation. In r²SCAN the spin moments within atomic spheres are Ti1 −0.57, Ti2 −0.61, Fe1 1.37, Fe2 1.36, Fe3 1.35, Rh 0.14 μB. The magnetic atoms are taken to be those of Fe1, Fe2 and Fe3.", "The easiest direction comes out as b. Spins along a cost 0.0051 meV per magnetic atom more, and along c, the hardest, 0.0106. The barrier between the first two is K = 0.0253 MJ/m³, to within about 0.0146 from the k-points and how they are summed. K is too near its error, so which direction is easier isn't settled.", "In meV per magnetic atom, the energy along a less that along b is made of +0.0079 from spin–orbit coupling in second variation with smearing, −0.0028 from removing the smearing and −0.0001 from the dipolar fields between the atoms (without a sample's shape). Half the change in each element's spin–orbit energy is Ti +0.0003, Fe +0.0064, Rh +0.0013. That splits what two elements cause together equally between them, and would add up to the first part if second order were exact.", "Orbital moments are means over a site's atoms, projected on orthogonalised (Löwdin) atomic orbitals, in second variation, and positive where parallel to the atom's spin.", "The anisotropy field 2|K|/M would be 0.70 T and the hardness 1.95, but no field, magnetic hardness or energy product is given as a value, since K's sign isn't settled.", "The dipolar part is summed over the spin density of the run without spin–orbit coupling. It leaves out each atom's field on itself, taking an atom to be all the points that lie nearest to it. With touching spheres as the atoms, it would be +0.0000 meV per magnetic atom, in place of −0.0001.", "In its projected form, r²SCAN sees the spin density only along the direction that is being tested, so a tilt of the spins away from that direction has no exchange field. Symmetry lets the spins cant when they lie along some of these directions. The projected form leaves out the energy of that canting, which can exceed the whole anisotropy, and reverse its sign.", "The finest k-mesh has 2,400 points. The directions' energies are summed on it by tetrahedra, which have no smearing but converge more slowly with the k-mesh. The density, the spin and orbital moments and the elements' shares have a Gaussian smearing of 0.1 eV. The PAW data and the cutoff, of 561 eV, are the defaults of the DFT code."]}, "run_times": {"this_property": ["r²SCAN single point (12 atoms, 300 k-points, spin-polarised): 25 s on 8 vCPUs (Intel Xeon).", "NumPy and SciPy, dipolar sum over the spin density: 5 s on 8 vCPUs (Intel Xeon).", "r²SCAN single point with force-theorem magnetic anisotropy, continued from the converged state (12 atoms, 300 k-points, 2,400-point k-mesh for the non-self-consistent bands, spin-polarised): 3.8 min on 8 vCPUs (Intel Xeon).", "Together these used 34 vCPU-minutes."]}}